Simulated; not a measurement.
{"formula": "YBiCr2O6", "space_group": "R3", "property": "Bader charges", "method": {"name": "r²SCAN+U (U = 1 eV on Cr), with Bader's analysis of the density", "program": "our DFT code", "known_error": "In our tests on over 100 crystals, our DFT code's and VASP's mean charges of an element differed by 0.01 e in the median, and by about 0.3 e at most, in perchlorates, where our DFT code's match a calculation with all the electrons."}, "notes": ["A Bader charge is not an oxidation state: in a salt it's usually smaller, and in an alloy it also counts how the atoms share the space.", "Our own script averages the atoms' charges, and gives any maximum of the density on a bond between two like atoms of a non-metal or metalloid to those atoms.", "The values leave out spin–orbit coupling.", "The remaining notes are on the crystal's structure and ground state.", "In our tests on oxides, the gap in r²SCAN with a U missed measured ones by 0.5 eV on average, and was about as often too wide as too narrow.", "With spin–orbit coupling a gap in r²SCAN+U is usually too narrow, so it needn't be nearer the real one than the gap without.", "r²SCAN+U can choose the wrong magnetic order, or give one to a crystal that really has none."], "structure": {"cell": {"a": 5.466, "c": 13.326}, "sites": [["Y", "3a", 0, 0, 0], ["Bi", "3a", 0, 0, 0.5001], ["Cr", "3a", 0, 0, 0.2287], ["Cr", "3a", 0, 0, 0.7293], ["O", "9b", 0.0823, 0.7335, 0.3036], ["O", "9b", 0.098, 0.3455, 0.8051]], "relaxed_in": "r²SCAN+U (U = 1 eV on Cr)", "starting_structure": "a calculated one from the Alexandria database"}, "values": {"mean_charges_e": {"Y": 2.25, "Bi": 1.96, "Cr": 1.86, "O": -1.32}, "mean_basin_volumes_Å3": {"Y": 12.7, "Bi": 16.4, "Cr": 7.5, "O": 11.8}}, "ground_state": {"method": "r²SCAN+U", "program": "our DFT code", "energy_above_hull_meV_per_atom": 49, "magnetic_order": "ferrimagnetic"}, "notes_on_the_results": {"notes": ["The remaining notes are on the crystal's structure and ground state.", "Its opposed Cr moments are equal, as in an antiferromagnet, and it counts as ferrimagnetic only because no symmetry relates their sites."]}, "run_times": {"this_property": ["Our DFT code, r²SCAN+U single point with Bader charges (10 atoms, 7×7×7 k-mesh, spin-polarised): 64 s on 4 vCPUs (AMD EPYC)."]}}